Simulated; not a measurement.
{"formula": "LaPaSe4", "space_group": "P4/mmm", "property": "spin–orbit splittings at the band edges", "method": {"name": "r²SCAN with spin–orbit coupling", "program": "dft", "known_error": "In our tests on 11 semiconductors with no atom heavier than tellurium, r²SCAN's split-off energies were typically 5% under the measured ones (in Carrier and Wei, arXiv:cond-mat/0403409), while its gaps are usually too narrow, and its spin splittings have had only one test against measurement (Sakano et al., arXiv:1205.3005)."}, "notes": ["The bands, and so the gap, were made self-consistent with spin–orbit coupling, with no atom moved.", "The crystal has an inversion, which with time reversal keeps every level twofold, so no band's spins are split.", "The remaining notes are on the crystal's structure and ground state.", "Few compounds of Pa have been made, so a missing competing phase is likelier than usual.", "The ground state's two gaps alone don't show whether spin–orbit coupling has inverted the bands.", "With spin–orbit coupling a gap in r²SCAN+rVV10 is usually too narrow, unless the bands are inverted, so it needn't be nearer the real one than the gap without."], "caution": "Some of these results are doubtful; see the notes after them.", "structure": {"cell": {"a": 4.858, "c": 6.968}, "sites": [["La", "1a", 0, 0, 0], ["Pa", "1d", 0.5, 0.5, 0.5], ["Se", "4i", 0, 0.5, 0.2659]], "relaxed_in": "r²SCAN+rVV10", "starting_structure": "a calculated one from the Alexandria database"}, "values": {"r²SCAN_gap_without_the_coupling_eV": 0.24, "r²SCAN_gap_with_the_coupling_eV": 0.13, "valence_top_at": "M", "conduction_bottom_at": "A", "valence_spin_splitting_meV": 0, "valence_spin_splitting_coefficient_α_eV_Å": 0, "conduction_spin_splitting_meV": 0, "conduction_spin_splitting_coefficient_α_eV_Å": 0}, "ground_state": {"method": "r²SCAN+rVV10", "program": "dft", "energy_above_hull_meV_per_atom": 56, "magnetic_order": "none"}, "notes_on_the_results": {"notes": ["In so narrow a gap the coupling may have inverted the bands, which this calculation doesn't check.", "Without the coupling, the conduction edge at A has three levels within 248 meV. With it, the second pair of levels there lies 237 meV higher than the first, and the third 715 meV higher. The closest fit to one threefold level has a split-off energy of 448 meV. That doesn't count as a value, since they may be unrelated f levels of La or Pa.", "Without the coupling, the valence edge isn't a threefold level that lies clear of the other bands, so it gets no split-off energy.", "The remaining notes are on the crystal's structure and ground state.", "In r²SCAN+rVV10, a gap as narrow as this crystal's is often half the real one, or less."]}, "run_times": {"this_property": ["r²SCAN single point, 2 runs (6 atoms): 5 s (64 k-points) and 7 s (256 k-points) on 4 vCPUs (Intel Xeon).", "r²SCAN single point with band energies, 3 runs (6 atoms, 150 k-points): from 9 s (bands at 19 k-points) to 13 s (bands at 88 k-points) on 4 vCPUs (Intel Xeon), summing to 31 s.", "r²SCAN+SOC single point with band energies (6 atoms, 96 k-points, with a search for the band edges over many further k-points): 11 s on 16 vCPUs (Intel Xeon).", "Together these used 5.8 vCPU-minutes."]}}